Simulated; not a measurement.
{"formula": "CsLiOsH6", "space_group": "Cm", "property": "relaxed structure and formation energy", "method": {"name": "r²SCAN", "program": "dft", "known_error": "On compounds other than oxides and halides in our tests, it missed measured formation enthalpies by 0.06 eV per atom and volumes by 1.6% on average. Its competing phases and elements may have used any of our builds. Put on one zero, their energies agreed within 0.13 meV per atom in nine of ten, but about one magnetic run in fifty ended in another state."}, "notes": ["A learned potential took the relaxation's first steps, and DFT finished it. No distortion of lower symmetry was looked for, except any that an order of spins or orbitals brings, so the crystal may be unstable against one.", "The values with spin–orbit coupling rest on a further run, with no atom moved. All the others leave it out.", "The hull is built from a list of measured and predicted phases of these elements, in the same method. Most of those were relaxed by a learned potential and then loosely by DFT, which in a few left the potential's cell as it was.", "In our tests the cohesive energies of 22 transition metals missed by 0.4 eV per atom on average, and a compound carries its elements' errors in proportion.", "The formation energy leaves out zero-point energy, which matters with so much hydrogen.", "A label such as H1 counts that element's sites, in the structure's order.", "The formation energy is relative to bcc Cs, bcc Li, hcp Os and H₂ molecules.", "Our list of phases has no other structure of this formula, so none was compared.", "The gap in r²SCAN is typically 20 to 30% too narrow, by our tests."], "values": {"formation_energy_eV_per_atom": -0.254, "energy_above_hull_meV_per_atom": 43, "cohesive_energy_eV_per_atom": 2.96, "band_gap_eV": 1.12, "gap_is_direct": false, "least_direct_gap_eV": 2.07, "density_g_per_cm3": 4.91, "volume_Å3_per_atom": 12.64, "magnetic_order": "none", "formation_energy_with_spin_orbit_eV_per_atom": -0.251, "band_gap_with_spin_orbit_eV": 1.06, "least_direct_gap_with_spin_orbit_eV": 1.99, "dimensions_of_bonding": 3, "is_polar": true, "nearest_neighbours_Å": {"Os–H": 1.65, "Li–H": 1.88, "Cs–H": 2.89}, "neighbours": {"Cs": "10 H at 2.89 to 3.16 Å", "Li": "7 H at 1.88 to 2.33 Å", "Os": "7 H at 1.65 to 1.80 Å [OsH₇ pentagonal bipyramid]", "H1": "2 Os at 1.80 Å (165° apart) and 1 Li at 2.13 Å", "H2 and H3": "1 Os at 1.66 to 1.69 Å, 1 Li at 1.88 to 1.95 Å and 2 Cs at 2.89 to 2.92 Å", "H4": "1 Os at 1.65 Å and 3 Cs (2 at 3.07 and 1 at 3.13 Å)", "H5": "1 Os at 1.70 Å, 2 Li at 2.33 Å and 2 Cs at 3.16 Å", "H6": "1 Os at 1.66 Å, 2 Li at 1.98 Å and 1 Cs at 2.99 Å"}, "shortest_distances_of_other_pairs_Å": {"Li–Os": 2.68, "Cs–Cs": 3.57, "Li–Li": 3.57, "Os–Os": 3.57, "Cs–Os": 3.97, "Cs–Li": 3.99}, "lowest_mixture_of_other_formulas": [{"formula": "Cs3OsH7", "space_group": "Fmm2", "share_of_atoms": 0.407, "formation_energy_eV_per_atom": -0.327, "structure_is_from": "Alexandria"}, {"formula": "Li3OsH7", "space_group": "P4_2/mnm", "share_of_atoms": 0.407, "formation_energy_eV_per_atom": -0.4, "structure_is_by_analogy": true}, {"formula": "H2", "share_of_atoms": 0.148}, {"formula": "Os", "share_of_atoms": 0.037}], "energy_above_that_mixture_meV_per_atom": 43}, "structure": {"cell": {"a": 9.789, "b": 3.571, "c": 6.609, "beta": 99.97}, "sites": [["Cs", "2a", 0, 0, 0], ["Li", "2a", 0.3293, 0, 0.4765], ["Os", "2a", 0.6358, 0, 0.5364], ["H", "2a", 0.1327, 0, 0.5718], ["H", "2a", 0.495, 0, 0.3489], ["H", "2a", 0.5007, 0, 0.6567], ["H", "2a", 0.6883, 0, 0.7882], ["H", "2a", 0.7009, 0, 0.3145], ["H", "2a", 0.8072, 0, 0.5957]], "relaxed_in": "r²SCAN", "before_relaxation": {"source": "a calculated one from the Alexandria database", "space_group": "Cm", "cell": {"a": 9.759, "b": 3.567, "c": 6.559, "beta": 99.8}, "sites": [["Cs", "2a", 0, 0, 0], ["Li", "2a", 0.3316, 0, 0.4719], ["Os", "2a", 0.6379, 0, 0.5349], ["H", "2a", 0.1359, 0, 0.5829], ["H", "2a", 0.4962, 0, 0.3445], ["H", "2a", 0.5016, 0, 0.6576], ["H", "2a", 0.6907, 0, 0.79], ["H", "2a", 0.7051, 0, 0.3106], ["H", "2a", 0.8109, 0, 0.5962]]}}, "notes_on_the_results": {"notes": ["Through its 7 H, Li shares faces with 2 Os, and edges with 2 Li and 1 Os. Through its 7 H, Os shares faces with 2 Li, an edge with 1 Li, and corners with 2 Os. That count leaves out Cs.", "No moments survive from a start with parallel spins.", "The band gap is indirect, from the zone-boundary point k = (1, 0, −0.5) to a point near k = (0.14, 0.51, −0.5). The least direct gap lies at a point near k = (0.09, 0.51, −0.09). Here k is in the reciprocal axes of the conventional cell."]}, "run_times": {"relaxation_and_ground_state": ["The learned potential PET-MAD, first guess at the structure, which DFT may not use (9 atoms): 11 s on 4 vCPUs (Intel Xeon).", "r²SCAN single point, 3 runs (9 atoms): from 6 s (60 k-points) to 17 s (384 k-points) on 4 vCPUs, summing to 31 s.", "r²SCAN relaxation (9 atoms, 108 k-points, 6 steps): 15 s on 4 vCPUs (Intel Xeon).", "r²SCAN single point with band energies, 2 runs (9 atoms, 108 k-points): 6 s (bands at 50 k-points) and 11 s (bands at 169 k-points) on 4 vCPUs.", "r²SCAN+SOC single point with band energies (9 atoms, 60 k-points, bands at 12 k-points): 11 s on 4 vCPUs (AMD EPYC).", "Together these used 5.7 vCPU-minutes."]}}